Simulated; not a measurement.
{"formula": "LiSbO3", "space_group": "Pnna", "property": "orbital make-up of the electronic states", "method": {"name": "r²SCAN, with Löwdin's projections of the states", "program": "our DFT code", "known_error": "In our tests on 61 crystals, our DFT code and VASP agreed within 0.05 eV on a centre and 1 point on a share nine times in ten, but another choice of orbitals often changes a share by 10 to 60% of itself, and typically moves a centre by 0.1 eV, or by 0.3 for an early metal's d and 0.7 for a metal's p."}, "notes": ["Our DFT code projects the states on free atoms' orbitals, made orthogonal by Löwdin's method, and our own script averages over energy, so counts and shares are approximate.", "A shell's centre is the mean energy of the middle 80% of its filled states, over all its element's atoms, and its marks are the means around their 10% and 90% points. Its count includes its share of the bonds, so a formally empty shell has one too.", "What a shell has below the lowest energy that is counted, as in the 2s bands of N, O and F, is left out, so its count can be short.", "Energies are from the valence-band top, and states are counted down to −12 eV, or −17 for Sb 5s. A shell may have gaps between its marks, so its centre is a mean and needn't be a level. Weight in a distant band can pull a mark far out, and the centre too.", "The shares of the highest filled and the lowest empty state are means over any states that are degenerate with them. Those within 0.3 eV can differ, since a flatter band nearby can outweigh that state.", "The rest of the states lies in shells that aren't named, such as most elements' outer s, or in no orbital, as between the atoms. At the lowest empty state it is so large that the named shells are a poor description. Most metals' empty p shells aren't projected on, so their neighbours' counts and shares take in part of that weight.", "These states are calculated without spin–orbit coupling, which would split Sb 5p.", "The remaining notes are on the crystal's structure and ground state.", "The gap in r²SCAN is typically 20 to 30% too narrow, by our tests."], "values": {"filled_shells": {"Sb 5s": {"electrons_per_atom": 0.7, "centre_eV": -7.88, "lower_mark_eV": -9.1, "upper_mark_eV": -6.0}, "Sb 5p": {"electrons_per_atom": 1.1, "centre_eV": -4.42, "lower_mark_eV": -5.7, "upper_mark_eV": -2.6}, "O 2p": {"electrons_per_atom": 5.1, "centre_eV": -2.24, "lower_mark_eV": -5.6, "upper_mark_eV": -0.6}}, "shares_within_0.3_eV_of_the_valence_band_top_percent": {"O 2p": 99, "the rest": 1}, "shares_within_0.3_eV_of_the_conduction_band_bottom_percent": {"Sb 5s": 31, "O 2p": 29, "Sb 5p": 1, "the rest": 39}, "shares_of_the_highest_filled_state_percent": {"O 2p": 99, "the rest": 1}, "shares_of_the_lowest_empty_state_percent": {"Sb 5s": 30, "O 2p": 26, "Sb 5p": 1, "the rest": 43}}, "structure": {"cell": {"a": 5.197, "b": 4.892, "c": 8.522}, "sites": [["Li", "4c", 0.25, 0, 0.1919], ["Sb", "4c", 0.25, 0, 0.5948], ["O", "4d", 0.5915, 0.25, 0.25], ["O", "8e", 0.0752, 0.2071, 0.4192]], "relaxed_in": "r²SCAN", "starting_structure": "a measured one from the Crystallography Open Database"}, "ground_state": {"method": "r²SCAN", "program": "our DFT code", "energy_above_hull_meV_per_atom": 0, "magnetic_order": "none"}, "run_times": {"this_property": ["Our DFT code, r²SCAN single point with density of states (20 atoms, 75 k-points, 924-point k-mesh for the density of states): 19 s on 16 vCPUs (AMD EPYC)."]}}